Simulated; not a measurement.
{"formula": "NaYZn(SO4)3", "space_group": "R3c", "property": "relaxed structure and formation energy", "method": {"name": "r²SCAN", "program": "dft", "known_error": "On oxides and halides in our tests, it missed measured formation enthalpies by 0.07 eV per atom and volumes by 1% on average. Its competing phases and elements may have used any of our builds. Put on one zero, their energies agreed within 0.13 meV per atom in nine of ten, but about one magnetic run in fifty ended in another state."}, "notes": ["The hull is built from a list of measured and predicted phases of these elements, in the same method. Most of those were relaxed by a learned potential and then loosely by DFT, which in a few left the potential's cell as it was.", "In our tests the cohesive energies of 22 transition metals missed by 0.4 eV per atom on average, and a compound carries its elements' errors in proportion.", "A label such as O1 counts that element's sites, in the structure's order.", "Our list of phases has no other structure of this formula, so none was compared.", "The relaxed crystal is itself among the listed phases, one from the Materials Project.", "The gap in r²SCAN is typically 20 to 30% too narrow, by our tests."], "values": {"formation_energy_eV_per_atom": -1.986, "energy_above_hull_meV_per_atom": 33, "cohesive_energy_eV_per_atom": 4.74, "band_gap_eV": 5.35, "gap_is_direct": true, "least_direct_gap_eV": 5.35, "density_g_per_cm3": 3.0, "volume_Å3_per_atom": 14.32, "magnetic_order": "none", "dimensions_of_bonding": 3, "is_polar": true, "nearest_neighbours_Å": {"S–O": 1.47, "Zn–O": 2.09, "Y–O": 2.17, "Na–O": 2.36}, "neighbours": {"Na": "6 O (3 at 2.36 and 3 at 2.67 Å)", "Y": "6 O (3 at 2.17 and 3 at 2.24 Å) [YO₆ octahedron, angles 86 to 93°]", "Zn": "6 O (3 at 2.09 and 3 at 2.15 Å) [ZnO₆ octahedron, angles 77 to 97°]", "S": "4 O (3 at 1.47 and 1 at 1.49 Å)", "O1": "1 S at 1.47 Å and 1 Y at 2.17 Å", "O2": "1 S at 1.47 Å, 1 Zn at 2.15 Å and 1 Na at 2.36 Å", "O3": "1 S at 1.47 Å and 1 Zn at 2.09 Å (S–O–Zn 154°)", "O4": "1 S at 1.49 Å, 1 Y at 2.24 Å and 1 Na at 2.67 Å"}, "shortest_distances_of_other_pairs_Å": {"Na–Zn": 3.27, "Na–Y": 3.4}, "lowest_mixture_of_other_formulas": [{"formula": "NaY(SO4)2", "space_group": "P2_1/m", "share_of_atoms": 0.667, "formation_energy_eV_per_atom": -2.245, "structure_is_by_analogy": true}, {"formula": "ZnSO4", "space_group": "Pnma", "share_of_atoms": 0.333, "formation_energy_eV_per_atom": -1.566, "structure_is_from": "the Materials Project"}], "energy_above_that_mixture_meV_per_atom": 33}, "structure": {"cell": {"a": 8.865, "c": 22.733}, "sites": [["Na", "6a", 0, 0, -0.0003], ["Y", "6a", 0, 0, 0.1494], ["Zn", "6a", 0, 0, 0.3561], ["S", "18b", 0.0459, 0.3613, 0.4233], ["O", "18b", -0.0074, 0.199, 0.7033], ["O", "18b", 0.0329, 0.1894, 0.4216], ["O", "18b", 0.138, 0.4543, 0.4768], ["O", "18b", 0.1375, 0.4661, 0.7551]], "relaxed_in": "r²SCAN", "before_relaxation": {"source": "a calculated one from the Materials Project", "space_group": "R3c", "cell": {"a": 8.954, "c": 23.646}, "sites": [["Na", "6a", 0, 0, 0], ["Y", "6a", 0, 0, 0.1535], ["Zn", "6a", 0, 0, 0.3543], ["S", "18b", 0.0436, 0.3664, 0.4233], ["O", "18b", 0.0165, 0.2117, 0.7052], ["O", "18b", 0.0255, 0.193, 0.4173], ["O", "18b", 0.1467, 0.4509, 0.4745], ["O", "18b", 0.1466, 0.4651, 0.7608]]}}, "notes_on_the_results": {"notes": ["DFT reaches this structure both by itself and after a learned potential has taken the relaxation's first steps. No distortion of lower symmetry was looked for, except any that an order of spins or orbitals brings, so the crystal may be unstable against one.", "Through its 6 O, Na shares faces with 1 Y and 1 Zn, and corners with 6 S. Through its 6 O, Y shares a face with 1 Na, and corners with 6 S. Through its 6 O, Zn shares a face with 1 Na, and corners with 6 S. Through its 4 O, S shares corners with 2 Na, 2 Y and 2 Zn.", "The formation energy is relative to bcc Na, hcp Y (ferromagnetic in r²SCAN, unlike the real metal; the moments lower that metal by about 40 meV per Y atom), hcp Zn, orthorhombic S₈ and O₂ molecules.", "No moments survive from a start with parallel spins.", "The band gap is direct, at Γ."]}, "run_times": {"relaxation_and_ground_state": ["The learned potential PET-MAD, first guess at the structure, which DFT may not use (36 atoms): 13 s on 4 vCPUs (AMD EPYC).", "r²SCAN single point, 2 runs (36 atoms, spin-polarised): 53 s (16 k-points) and 71 s (25 k-points) on 4 vCPUs (Intel Xeon).", "r²SCAN single point (36 atoms, 108 k-points): 26 s on 16 vCPUs (Intel Xeon).", "r²SCAN relaxation, 2 runs (36 atoms): 17 s (16 k-points, 7 steps) and 23 s (25 k-points, 6 steps) on 16 vCPUs (Intel Xeon).", "r²SCAN single point with band energies (36 atoms, 25 k-points, bands at 35 k-points): 24 s on 16 vCPUs (Intel Xeon).", "r²SCAN single point with band energies (36 atoms, 25 k-points, bands at 3 k-points): 19 s on 4 vCPUs (Intel Xeon).", "Together these used 34 vCPU-minutes."]}}